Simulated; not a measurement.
{"material": "amorphous La₀.₉Si₀.₁O₁.₅₅ on Si", "family": "amorphous insulators on silicon, germanium and other cubic channels", "design": {"channel": "Si", "host": "La", "guest": "Si", "share": 0.1, "nitrogen": 0}, "what": "one cell of amorphous La₀.₉Si₀.₁O₁.₅₅", "formula": "La34O59Si4", "method": "Quenched from the melt with the learned potential PET-MAD, which also gave the vibrations, and relaxed with its cell in r²SCAN (our DFT code). The gap with vibrations is from one snapshot, so its difference from the gap at rest is noisy. A gap is at Γ. It passes over one filled level for every 20 anions, and up to as many empty ones that are spread over fewer than ten atoms. The optical permittivity is from r²SCAN in VASP.", "check_against_measurements": {"summary": "This method failed its check, against internal photoemission from one group on 12 channels and photoemission from seven groups on silicon. Between channels, a change in the insulator's conduction edge over the channel's valence edge was 0.68 eV off (root mean square), where 0.5 was allowed and predicting no change gives 0.70. A change of insulator was 0.69 eV off for electrons, against 0.64, and 0.87 for holes, against 0.92. Without silica, both were about twice as far off as predicting no change. Against internal photoemission, the conduction edges of insulators other than silica lay 0.5 eV too low on silicon, on average, and 0.5 eV too high on germanium. Barriers for holes were 0.7 eV too high on average, and Al₂O₃'s and HfO₂'s on silicon 0.9 to 2.3 eV too high. Nine of the alloy channels weren't compared, SiGe among them. The channel's gap, which the barrier for electrons subtracts, is unchecked, as are the density, the permittivity and the bonds.", "properties": {}}, "caveats": ["By our own rule, a cell is partly crystallised if its cations' strongest Bragg peak is over half a perfect crystal's. Glassy ones have 0.15 to 0.4 of it, and some lie between.", "The hybrid's gaps of these glasses can miss those of real films by about 2 eV either way. Silica's is 9.9 eV against a measured 8.9 (Afanas'ev and Stesmans, 2000)."], "quench_ps": 13.8, "partly_crystallised": false, "density_g_cm3": 5.874, "optical_permittivity_zz": 4.004, "gap_ev": {"r2scan": 3.824, "hse06": 4.825, "dielectric_dependent_pbe0": 5.562, "dielectric_dependent_pbe0_with_vibrations": 5.571}, "cations": {"La": {"anions_around": 6.529, "median_bond_angstrom": 2.472}, "Si": {"anions_around": 4.0, "median_bond_angstrom": 1.638}}, "largest_force_left_ev_angstrom": 0.27, "structure_from_learned_potential": {"lattice_angstrom": [[11.773, 0.0, 0.0], [0.0, 11.773, 0.0], [0.0, 0.0, 11.773]], "sites_fractional": [["O", 0.2914, 0.0304, 0.618], ["La", 0.3418, 0.6154, 0.6298], ["O", 0.4284, 0.5145, 0.7949], ["O", 0.2761, 0.2638, 0.1601], ["La", 0.6596, 0.4251, 0.1974], ["La", 0.6795, 0.783, 0.4622], ["O", 0.1883, 0.9748, 0.3939], ["La", 0.3997, 0.6805, 0.9296], ["O", 0.7378, 0.3978, 0.3978], ["O", 0.9156, 0.1428, 0.847], ["La", 0.8496, 0.9709, 0.7903], ["O", 0.5755, 0.5821, 0.1307], ["O", 0.464, 0.3385, 0.9311], ["O", 0.7637, 0.685, 0.3096], ["O", 0.3968, 0.0559, 0.2405], ["La", 0.1262, 0.785, 0.3462], ["La", 0.3293, 0.9088, 0.1199], ["La", 0.1227, 0.5128, 0.8204], ["O", 0.3025, 0.7944, 0.2758], ["La", 0.8455, 0.1388, 0.0528], ["O", 0.8372, 0.0715, 0.6257], ["O", 0.0367, 0.6042, 0.3619], ["Si", 0.6273, 0.9802, 0.978], ["La", 0.8788, 0.9911, 0.3607], ["O", 0.5336, 0.2659, 0.1936], ["O", 0.512, 0.913, 0.6047], ["O", 0.8926, 0.8514, 0.1907], ["O", 0.1458, 0.548, 0.6205], ["O", 0.0018, 0.2764, 0.0453], ["La", 0.775, 0.6515, 0.7976], ["Si", 0.3681, 0.4207, 0.8769], ["O", 0.6993, 0.2798, 0.6507], ["La", 0.4081, 0.1847, 0.0479], ["O", 0.1102, 0.195, 0.6782], ["O", 0.4607, 0.7715, 0.0972], ["O", 0.6865, 0.9825, 0.4232], ["O", 0.9899, 0.372, 0.8128], ["O", 0.2872, 0.8477, 0.9367], ["O", 0.2785, 0.4936, 0.2844], ["La", 0.9364, 0.6438, 0.1608], ["La", 0.8803, 0.432, 0.9744], ["La", 0.1525, 0.439, 0.4506], ["La", 0.9023, 0.2962, 0.3259], ["O", 0.5351, 0.2172, 0.4615], ["O", 0.0542, 0.556, 0.022], ["O", 0.3778, 0.4268, 0.5467], ["La", 0.3942, 0.3251, 0.3292], ["O", 0.5245, 0.4727, 0.3467], ["La", 0.1019, 0.2013, 0.8824], ["La", 0.8586, 0.5514, 0.4333], ["O", 0.9861, 0.8624, 0.4759], ["O", 0.6942, 0.0775, 0.9028], ["O", 0.1018, 0.8304, 0.1202], ["O", 0.5179, 0.7843, 0.369], ["O", 0.8049, 0.6442, 0.0153], ["O", 0.7914, 0.1491, 0.2534], ["O", 0.9577, 0.9397, 0.9862], ["La", 0.0323, 0.7213, 0.6171], ["La", 0.3186, 0.2369, 0.6321], ["O", 0.6745, 0.8558, 0.9407], ["O", 0.665, 0.9961, 0.1116], ["O", 0.3001, 0.4939, 0.975], ["La", 0.4313, 0.6372, 0.264], ["O", 0.2697, 0.0984, 0.9294], ["O", 0.0881, 0.3338, 0.2909], ["Si", 0.9918, 0.9162, 0.1183], ["O", 0.4746, 0.793, 0.7856], ["La", 0.5894, 0.4018, 0.5257], ["La", 0.1648, 0.1419, 0.2916], ["O", 0.7402, 0.4651, 0.8252], ["Si", 0.5597, 0.8055, 0.6793], ["O", 0.995, 0.133, 0.4193], ["O", 0.2677, 0.349, 0.8117], ["O", 0.4868, 0.1561, 0.7305], ["La", 0.0968, 0.0239, 0.5726], ["O", 0.4908, 0.0033, 0.9718], ["La", 0.9129, 0.2649, 0.658], ["O", 0.7383, 0.3025, 0.0205], ["La", 0.5949, 0.0963, 0.2792], ["O", 0.5525, 0.6868, 0.6061], ["O", 0.2491, 0.2424, 0.4459], ["O", 0.8675, 0.4638, 0.1966], ["O", 0.2341, 0.6774, 0.7967], ["La", 0.1632, 0.4236, 0.1347], ["La", 0.1024, 0.8009, 0.9002], ["La", 0.6711, 0.7558, 0.1211], ["La", 0.6387, 0.2888, 0.8426], ["O", 0.2444, 0.7604, 0.5167], ["La", 0.377, 0.9855, 0.7955], ["O", 0.0124, 0.0358, 0.1837], ["O", 0.9633, 0.3881, 0.5015], ["O", 0.0413, 0.8954, 0.7328], ["O", 0.8364, 0.6567, 0.5946], ["La", 0.3689, 0.9088, 0.4477], ["O", 0.9731, 0.6653, 0.8015], ["La", 0.632, 0.0956, 0.5947], ["O", 0.6937, 0.8333, 0.6998]]}, "structure_after_r2scan": {"lattice_angstrom": [[12.828, 0.844, 0.338], [0.844, 12.126, -0.52], [0.338, -0.52, 10.585]], "sites_fractional": [["O", 0.331, 0.0163, 0.5958], ["La", 0.2784, 0.594, 0.5439], ["O", 0.4435, 0.4511, 0.8147], ["O", 0.2851, 0.2741, 0.1716], ["La", 0.6544, 0.3633, 0.2527], ["La", 0.6926, 0.8221, 0.4774], ["O", 0.2079, 0.9699, 0.3586], ["La", 0.3914, 0.6531, 0.8649], ["O", 0.7043, 0.3941, 0.466], ["O", 0.9193, 0.1763, 0.861], ["La", 0.9011, 0.0041, 0.7539], ["O", 0.6035, 0.5307, 0.1348], ["O", 0.4544, 0.3646, 0.0237], ["O", 0.7775, 0.7145, 0.3069], ["O", 0.4056, 0.0349, 0.2346], ["La", 0.152, 0.7978, 0.3081], ["La", 0.3579, 0.8987, 0.0808], ["La", 0.1096, 0.5346, 0.8341], ["O", 0.3224, 0.775, 0.2347], ["La", 0.8205, 0.1276, 0.05], ["O", 0.8228, 0.1305, 0.6239], ["O", 0.0313, 0.6565, 0.3344], ["Si", 0.6499, 0.9444, 0.9437], ["La", 0.8826, 0.0464, 0.4157], ["O", 0.5346, 0.2254, 0.214], ["O", 0.5113, 0.8268, 0.5935], ["O", 0.9713, 0.8962, 0.2352], ["O", 0.109, 0.5433, 0.6036], ["O", 0.0279, 0.3133, 0.0858], ["La", 0.8117, 0.6725, 0.8188], ["Si", 0.367, 0.4189, 0.9328], ["O", 0.6569, 0.3111, 0.7268], ["La", 0.4212, 0.1733, 0.0281], ["O", 0.1575, 0.2116, 0.6958], ["O", 0.4767, 0.7181, 0.0408], ["O", 0.6985, 0.0106, 0.457], ["O", 0.996, 0.3976, 0.8071], ["O", 0.3179, 0.8391, 0.8699], ["O", 0.277, 0.5176, 0.3132], ["La", 0.9283, 0.7042, 0.1744], ["La", 0.889, 0.4364, 0.0138], ["La", 0.1056, 0.3529, 0.5465], ["La", 0.942, 0.2887, 0.2953], ["O", 0.5092, 0.2294, 0.5245], ["O", 0.0387, 0.5542, 0.0485], ["O", 0.3215, 0.4042, 0.5676], ["La", 0.3807, 0.3166, 0.3527], ["O", 0.4968, 0.4499, 0.3676], ["La", 0.1001, 0.1914, 0.8989], ["La", 0.7998, 0.5418, 0.4431], ["O", 0.9636, 0.9226, 0.5507], ["O", 0.7054, 0.9971, 0.8222], ["O", 0.1403, 0.8916, 0.084], ["O", 0.5738, 0.8613, 0.3088], ["O", 0.8142, 0.6356, 0.0337], ["O", 0.7859, 0.1739, 0.2644], ["O", 0.9556, 0.9437, 0.9881], ["La", 0.007, 0.712, 0.5602], ["La", 0.3415, 0.232, 0.6591], ["O", 0.6847, 0.8097, 0.9331], ["O", 0.6914, 0.0021, 0.0753], ["O", 0.3082, 0.5351, 0.0125], ["La", 0.4188, 0.5885, 0.2168], ["O", 0.2885, 0.0713, 0.9728], ["O", 0.103, 0.3433, 0.3296], ["Si", 0.0198, 0.9573, 0.1161], ["O", 0.4568, 0.6237, 0.6481], ["La", 0.5462, 0.4206, 0.5799], ["La", 0.1936, 0.1412, 0.262], ["O", 0.7647, 0.4906, 0.8228], ["Si", 0.5049, 0.6953, 0.5424], ["O", 0.0193, 0.1587, 0.4499], ["O", 0.28, 0.3431, 0.8842], ["O", 0.4675, 0.1378, 0.783], ["La", 0.1439, 0.0439, 0.5665], ["O", 0.5211, 0.9691, 0.9572], ["La", 0.8486, 0.3194, 0.6918], ["O", 0.7412, 0.3097, 0.0309], ["La", 0.5959, 0.0576, 0.2798], ["O", 0.4225, 0.6984, 0.4317], ["O", 0.2557, 0.2036, 0.4478], ["O", 0.8364, 0.4463, 0.241], ["O", 0.2292, 0.6545, 0.7814], ["La", 0.1592, 0.4455, 0.176], ["La", 0.1337, 0.8346, 0.8547], ["La", 0.6459, 0.7148, 0.1333], ["La", 0.6201, 0.4187, 0.9257], ["O", 0.1742, 0.7713, 0.5194], ["La", 0.4111, 0.9611, 0.7691], ["O", 0.0098, 0.0902, 0.1635], ["O", 0.9211, 0.4003, 0.5163], ["O", 0.0914, 0.9998, 0.7736], ["O", 0.8209, 0.7063, 0.598], ["La", 0.391, 0.9017, 0.4021], ["O", 0.9905, 0.7131, 0.8], ["La", 0.6327, 0.1344, 0.6547], ["O", 0.623, 0.6381, 0.4984]]}, "run_times": ["r²SCAN and HSE06 on the channel's crystal in our DFT code (8 atoms): 26 s on 16 vCPUs (Intel Xeon).", "melt, quench and vibrations of the glass with PET-MAD, 6 runs (97 atoms): 786 to 857 s each on 4 vCPUs (Intel Xeon).", "r²SCAN relaxation of the glass in our DFT code, 6 runs (97 atoms): 129 to 767 s each on 16 vCPUs (AMD EPYC, Intel Xeon).", "levels of the glass in our DFT code, once with HSE06 and twice with dielectric-dependent PBE0, 6 runs (97 atoms): 252 to 488 s each on 16 vCPUs (AMD EPYC, Intel Xeon).", "melt and quench of the insulator on the channel with PET-MAD, 10 runs (206 atoms): 1,014 to 1,780 s each on 16 vCPUs (AMD EPYC).", "r²SCAN relaxation of the stack in our DFT code, 10 runs (206 atoms): 138 to 245 s each on 16 vCPUs (AMD EPYC, Intel Xeon)."]}